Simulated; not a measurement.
{"formula": "C3H14N2O11S2U", "space_group": "P2/c", "property": "orbital make-up of the electronic states", "method": {"name": "r²SCAN+rVV10, with Löwdin's projections of the states", "program": "our DFT code", "known_error": "In our tests on 61 crystals, our DFT code and VASP agreed within 0.05 eV on a centre and 1 point on a share nine times in ten, but another choice of orbitals often changes a share by 10 to 60% of itself, and typically moves a centre by 0.1 eV, or by 0.3 for an early metal's d and 0.7 for a metal's p."}, "notes": ["Our DFT code projects the states on free atoms' orbitals, made orthogonal by Löwdin's method, and our own script averages over energy, so counts and shares are approximate.", "A shell's centre is the mean energy of the middle 80% of its filled states, over all its element's atoms, and its marks are the means around their 10% and 90% points. Its count includes its share of the bonds, so a formally empty shell has one too.", "What a shell has below the lowest energy that is counted, as in the 2s bands of N, O and F, is left out, so its count can be short.", "Energies are from the valence-band top, and states are counted down to −12 eV. A shell may have gaps between its marks, so its centre is a mean and needn't be a level. Weight in a distant band can pull a mark far out, and the centre too.", "In reality the 5f states of U are much changed by spin–orbit coupling and by correlation, which are left out, so their figures are only a rough guide.", "The shares of the highest filled and the lowest empty state are means over any states that are degenerate with them. Those within 0.3 eV can differ, since a flatter band nearby can outweigh that state.", "The rest of the states lies in shells that aren't named, such as most elements' outer s, or in no orbital, as between the atoms. Most metals' empty p shells aren't projected on, so their neighbours' counts and shares take in part of that weight.", "The d shell of U is wide enough to take in part of the neighbours' states, so its weight in the filled states can be too high.", "The remaining notes are on the crystal's structure and ground state.", "Where empty 5f levels set the gap, that in r²SCAN+rVV10 can be far narrower than a hybrid functional's, and we haven't tested it against measurement.", "With spin–orbit coupling a gap in r²SCAN+rVV10 is usually too narrow, so it needn't be nearer the real one than the gap without."], "values": {"filled_shells": {"N 2p": {"electrons_per_atom": 4.0, "centre_eV": -6.82, "lower_mark_eV": -9.3, "upper_mark_eV": -3.6}, "H 1s": {"electrons_per_atom": 0.6, "centre_eV": -5.71, "lower_mark_eV": -9.7, "upper_mark_eV": -2.2}, "U 6d": {"electrons_per_atom": 1.7, "centre_eV": -3.56, "lower_mark_eV": -7.2, "upper_mark_eV": -2.0}, "U 5f": {"electrons_per_atom": 2.6, "centre_eV": -1.64, "lower_mark_eV": -4.1, "upper_mark_eV": -0.4}, "C 2p": {"electrons_per_atom": 3.0, "centre_eV": -4.33, "lower_mark_eV": -8.3, "upper_mark_eV": -2.1}, "O 2p": {"electrons_per_atom": 4.8, "centre_eV": -2.64, "lower_mark_eV": -6.7, "upper_mark_eV": -0.3}, "S 3p": {"electrons_per_atom": 1.2, "centre_eV": -5.9, "lower_mark_eV": -6.9, "upper_mark_eV": -3.6}}, "shares_within_0.3_eV_of_the_valence_band_top_percent": {"O 2p": 94, "U 5f": 3, "N 2p": 1, "the rest": 2}, "shares_within_0.3_eV_of_the_conduction_band_bottom_percent": {"U 5f": 94, "O 2p": 4, "U 6d": 1, "the rest": 1}, "shares_of_the_highest_filled_state_percent": {"O 2p": 91, "U 5f": 6, "the rest": 2}, "shares_of_the_lowest_empty_state_percent": {"U 5f": 98, "O 2p": 2, "the rest": 1}}, "structure": {"cell": {"a": 7.182, "b": 7.298, "c": 11.839, "beta": 99.86}, "sites": [["N", "4g", 0.3711, 0.2266, 0.043], ["H", "4g", 0.0625, 0.0304, 0.3153], ["H", "4g", 0.2933, 0.3427, 0.0515], ["H", "4g", 0.2792, 0.0581, 0.1654], ["H", "4g", 0.2938, 0.1478, 0.9804], ["H", "4g", 0.3924, 0.3278, 0.2757], ["H", "4g", 0.4932, 0.2736, 0.0172], ["H", "4g", 0.4932, 0.0075, 0.3638], ["U", "2e", 0, 0.6276, 0.25], ["C", "2f", 0.5, 0.2383, 0.25], ["C", "4g", 0.4119, 0.1184, 0.1506], ["O", "2e", 0, 0.9562, 0.25], ["O", "4g", 0.0004, 0.3672, 0.3734], ["O", "4g", 0.0207, 0.2545, 0.5647], ["O", "4g", 0.1969, 0.1054, 0.4334], ["O", "4g", 0.2496, 0.3664, 0.7898], ["O", "4g", 0.2956, 0.4016, 0.5107], ["S", "4g", 0.1333, 0.2834, 0.4715]], "relaxed_in": "r²SCAN+rVV10", "starting_structure": "a measured one from the Crystallography Open Database"}, "ground_state": {"method": "r²SCAN+rVV10", "program": "our DFT code", "energy_above_hull_meV_per_atom": 73, "magnetic_order": "none"}, "run_times": {"this_property": ["Our DFT code, r²SCAN+rVV10 single point with density of states (66 atoms, 48 k-points, 320-point k-mesh for the density of states): 3.0 min on 16 vCPUs (AMD EPYC)."]}}